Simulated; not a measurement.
{"title": "Diffusion of Sb through Os, by vacancies", "series": ["Guests in Os, on the host's site", "Sb in elemental metals, on the host's site"], "method": "Plane-wave PAW DFT in our DFT code, in a neutral periodic cell of the ideal crystal, of fixed size, at 0 K, with no zero-point energy or spin–orbit coupling. The learned potential PET-OMat-S 1.0 proposed starting structures, and gives none of the values. r²SCAN relaxed them with quicker settings: a 3×3×2 k-mesh, a smearing of 0.2 eV, coarser grids, larger cores for a host's late metals, and plane waves that fade out around 390 eV. r²SCAN's energies are single points at those structures, on a 6×6×5 mesh (interpolated from a coarser one) with that cutoff at 570 eV and a search for lower electronic and magnetic states, and are extrapolated from a smearing of 0.1 eV to none. PBEsol, RPBE and optB86b-vdW gave single points on the coarse mesh, with spin only where r²SCAN has moments and with those structures stretched to each one's own lattice, and take r²SCAN's correction for the mesh.", "search": "The potential found 7 forms and tried 41 paths between them. r²SCAN then made 8 relaxations, screened the saddles that could matter by single points, and made 8 climbing-image elastic bands, from bent starts. No saddle's vibrations were calculated. The search allows one vacancy, within 4.9 Å of the guest, and at most one host atom on a wrong site, so it leaves out clusters of vacancies. This is diffusion through the perfect lattice, while in a real film grain boundaries are often much faster.", "definitions": "The migration barrier is the highest saddle of the lowest path found on which the guest can travel without end, over the defect's lowest form. The pair has to travel as a whole, so the vacancy must also get round the guest, or leave it and come back. A binding energy is positive where the two attract. The activation energies are the highest saddle over the lone guest on its site, with and without the cost of making the vacancy, and hold at low temperature while few guests are paired. But where a vacancy costs less than the binding energy, most guests on these sites are paired in equilibrium, so the one with equilibrium vacancies counts from the pair, and equals the migration barrier. Clusters aren't allowed for. A guest that prefers another sort of site has to pay that difference too. A removed host atom joins the host. A relaxation volume is by how much the defect would swell the crystal at a fixed shape (which the bulk modulus also assumes), and directions are on the conventional cell's three axes.", "known_errors": "Against measurements, the main method's activation energies were 7% off on average (0.23 eV, and at worst 32% too low, for Pt in Pt) for self-diffusion in 9 metals, and 6% off on average (0.22 eV, and at worst 17% too high, for Al in Zr) for 14 solutes in Ni, W, Ti and Zr. Differences between guests in one host were off by 0.28 eV, which is 74% of their mean size, and 10 of the 11 over 0.3 eV had the right sign. That misses our mark for the differences. The barrier wasn't checked apart from the other terms. In tests, a final mesh 1.6 times as dense moved 9 barriers by 0.01 eV on average (0.4% of their size, and 0.03 eV at most), and 21 vacancies' formation energies by 0.03 eV on average (1.4% of their size, and 0.13 eV at most). Cells of twice the size moved 14 barriers by 0.09 eV on average (3.0% of their size, and 0.39 eV at most), and 12 vacancies' formation energies by 0.07 eV on average (2.3% of their size, and 0.29 eV at most). VASP in our DFT code's place moved 7 barriers by 0.01 eV on average (0.3% of their size, and 0.02 eV at most), and 4 vacancies' formation energies by 0.01 eV on average (0.3% of their size, and 0.02 eV at most). The search can miss a lower path or form. Of 53 routes that a test searched again, twice as hard and with other potentials, 4 ended with a saddle or a resting form over 0.1 eV lower, and 2 with one that much higher, by up to 23% of the barrier. Binding energies are less sure in proportion. The denser mesh moved 7 of them by 0.03 eV on average (9% of their size, and 0.06 eV at most), and the larger cells moved 10 by 0.04 eV (10%, and 0.14 eV at most).", "host": {"name": "Os", "structure": "hexagonal close-packed", "space_group": "P6_3/mmc (194)", "r²SCAN lattice constants, Å": [2.738, 2.738, 4.318], "r²SCAN bulk modulus, GPa": 427, "supercell": "96 sites, at least 10.95 Å from their images"}, "values": {"migration barrier, eV": {"r²SCAN": 3.51, "PBEsol": 3.54, "RPBE": 3.25, "optB86b-vdW": 3.36}, "vacancy's formation energy, eV": {"r²SCAN": 3.27, "PBEsol": 3.48, "RPBE": 3.08, "optB86b-vdW": 3.31}, "activation energy with equilibrium vacancies, eV": {"r²SCAN": 5.78, "PBEsol": 6.01, "RPBE": 5.38, "optB86b-vdW": 5.7}, "binding energy of the lowest pair, eV": {"r²SCAN": 1.0, "PBEsol": 1.0, "RPBE": 0.95, "optB86b-vdW": 0.97}, "activation energy at a fixed concentration of vacancies, eV": {"r²SCAN": 2.51, "PBEsol": 2.53, "RPBE": 2.3, "optB86b-vdW": 2.39}, "r²SCAN binding energy of a pair 4.74 Å apart, partly with the quicker settings, eV": 0.03, "the path's highest hop that moves the guest": {"in which": "the guest moves 2.38 Å", "its top over the lowest pair, eV": {"r²SCAN": 1.05, "PBEsol": 1.03, "RPBE": 0.92, "optB86b-vdW": 0.96}}, "directions": "That barrier is for travel within the (0 0 1) plane or any equivalent. A vacancy that goes further than 4.9 Å from the guest wasn't tried, and might open more directions at that barrier.", "migration barrier in all three dimensions (an upper bound), eV": {"r²SCAN": 3.66, "PBEsol": 3.69, "RPBE": 3.41, "optB86b-vdW": 3.49}, "agreement": "r²SCAN, PBEsol, RPBE and optB86b-vdW put the migration barrier from 3.25 to 3.54 eV, a spread of 8% of r²SCAN's value."}, "rates": {"about": "Each is log₁₀ of a rate in s⁻¹, as ν exp(−E/kT) with that functional's energy. ν is 3.3 THz, the frequency in a sine-shaped well of the limiting hop's r²SCAN height, length and mass. That leaves out the entropy and the number of equivalent hops, which can add two or more decades, and an error of 0.1 eV is 0.75 decades at 400 °C.", "one pair's passages over the highest saddle": {"100 °C": {"r²SCAN": -34.9, "PBEsol": -35.3, "RPBE": -31.4, "optB86b-vdW": -32.8}, "400 °C": {"r²SCAN": -13.8, "PBEsol": -14.0, "RPBE": -11.8, "optB86b-vdW": -12.6}, "800 °C": {"r²SCAN": -4.0, "PBEsol": -4.1, "RPBE": -2.8, "optB86b-vdW": -3.2}}, "one guest atom's, with equilibrium vacancies": {"100 °C": {"r²SCAN": -65.5, "PBEsol": -68.7, "RPBE": -60.1, "optB86b-vdW": -64.4}, "400 °C": {"r²SCAN": -30.7, "PBEsol": -32.5, "RPBE": -27.8, "optB86b-vdW": -30.1}, "800 °C": {"r²SCAN": -14.6, "PBEsol": -15.7, "RPBE": -12.7, "optB86b-vdW": -14.2}}}, "the lowest form, in r²SCAN": {"form": "The guest is on a site of Os, 0.2 Å from its centre. Empty site: Os (2.5 Å from the guest).", "guest's nearest atoms' distances, Å": {"Os": [2.67, 2.67, 2.7, 2.7, 2.8, 2.8, 2.81, 2.87, 2.87, 2.9, 2.9]}, "guest's Bader charge, e": 0.63, "guest's Bader volume, Å³": 15.5, "guest's moment, μB": 0.0, "relaxation volume, Å³": 1.0, "atoms around the guest (x y z from it, Å)": "Os -1.52 -0.75 2.06; Os -0.11 1.69 2.06; Os 2.69 0.05 -0.18; Os 1.30 -2.36 -0.18; Os 1.31 2.47 -0.15; Os -1.48 -2.37 -0.15; Os 1.29 -0.75 -2.38; Os -0.10 1.65 -2.35; Os -1.48 -0.74 -2.35; Os -1.51 2.47 -0.16; Os -2.89 0.07 -0.16"}, "the highest saddle, in r²SCAN": {"on a hop in which": "an atom of Os moves 2.83 Å", "that atom's nearest atoms' distances, Å": {"Os": [2.39, 2.5, 2.51, 2.82, 2.82, 2.82, 2.82], "Sb": [2.62]}, "guest's nearest atoms' distances, Å": {"Os": [2.62, 2.72, 2.72, 2.72, 2.72, 2.79, 2.79, 2.8, 2.8, 2.81, 2.81]}, "guest's Bader charge, e": 0.6, "guest's Bader volume, Å³": 14.8, "guest's moment, μB": 0.0, "relaxation volume, Å³": 4.4, "atoms around the guest (x y z from it, Å)": "Os 2.27 -1.31 0.00; Os 0.04 1.59 -2.21; Os -1.36 -0.83 -2.21; Os 0.04 1.60 2.21; Os -1.36 -0.83 2.21; Os -1.39 2.42 0.00; Os -2.79 -0.01 0.00; Os 1.46 2.39 0.00; Os -1.34 -2.46 0.00; Os 1.40 -0.81 -2.30; Os 1.40 -0.81 2.30"}, "path": {"about": "Energies here are r²SCAN's with the quicker settings, over form A, which is the lowest with the final ones. These hops can be repeated without end, and each round advances the guest by 2.37 Å along [1 -1 0] on average.", "forms": {"A": {"energy, eV": 0.0, "form": "The guest is on a site of Os, 0.2 Å from its centre. Empty site: Os (2.5 Å from the guest)."}, "B": {"energy, eV": 0.21, "form": "The guest is on a site of Os, 0.18 Å from its centre. Empty site: Os (2.6 Å from the guest)."}, "C": {"energy, eV": 0.99, "form": "The guest is on a site of Os, 0.0 Å from its centre. Empty site: Os (4.7 Å from the guest)."}}, "hops": [{"from": "B", "to": "C", "in which": "an atom of Os moves 2.64 Å", "top, eV": 3.53}, {"from": "C", "to": "B", "in which": "an atom of Os moves 2.64 Å", "top, eV": 3.53}, {"from": "B", "to": "B", "in which": "an atom of Os moves 2.83 Å", "top, eV": 3.57}, {"from": "B", "to": "B", "in which": "the guest moves 2.38 Å", "top, eV": 1.08}]}, "run_times": ["r²SCAN relaxation of the perfect supercell, in our DFT code (96 atoms): 90 s on 16 vCPUs (AMD EPYC).", "r²SCAN single points at the full cutoff, on the fine mesh with a search for lower electronic states, and on the coarse mesh, in our DFT code, 2 runs (95 to 96 atoms): 1,422 to 1,762 s each on 16 vCPUs (AMD EPYC).", "single points in PBEsol, RPBE, optB86b-vdW, in our DFT code, 2 runs (95 to 96 atoms): 238 to 382 s each on 8 vCPUs (AMD EPYC).", "relaxations of a reference crystal or molecule in each functional, in our DFT code, 4 runs (2 to 6 atoms): 12 to 62 s each on 8 vCPUs (AMD EPYC).", "a search for forms and paths with the learned potential PET-OMat-S 1.0, which only proposes structures (95 atoms): 168 s on 8 vCPUs (Intel Xeon).", "a stretch of the search for the lowest path, which is many r²SCAN relaxations and elastic bands, in our DFT code (95 atoms): 150 s on one H100.", "r²SCAN single points at the full cutoff, on the fine mesh with a search for lower electronic states, and on the coarse mesh, in our DFT code, 7 runs (95 to 96 atoms): 40 to 53 s each on one H100.", "single points in PBEsol, RPBE, optB86b-vdW, in our DFT code, 2 runs (95 to 96 atoms): 13 to 62 s each on one H100.", "a search for single sites' forms with the learned potential PET-OMat-S 1.0, which only proposes structures, 2 runs (95 to 96 atoms): 49 to 122 s each on 4 vCPUs (AMD EPYC).", "r²SCAN relaxations of one site, in our DFT code, 2 runs (95 to 96 atoms): 135 to 167 s each on 8 vCPUs (AMD EPYC, AMD EPYC 9755)."]}